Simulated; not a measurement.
{"formula": "BaSn", "space_group": "I4_1/amd", "property": "optical response and colour of a metal", "method": {"name": "r²SCAN", "program": "dft", "known_error": "In our tests on 21 metals, its reflectance near 633 nm missed the measured one by 4 percentage points in the median, but by 19 to 28 in copper, TiN and AuAl₂, and in an earlier test by 38 in VN."}, "notes": ["The spectrum is that of independent particles, without local fields or spin–orbit coupling. The free electrons' damping isn't calculated, but taken as 0.1 eV. The transitions between bands are smeared by 0.1 eV, and their lifetimes, which would smooth peaks and dips, are left out.", "A reflectance is a flat surface's at normal incidence, and the colour is that of its mirror reflection in daylight. They and ε are means over polarisations. The film is free-standing and has that mean ε, and the sunlight is AM1.5G. The sphere is far smaller than the wavelength, and a value for a range is a mean over photon energy. The dip is the lowest clear local minimum from 390 to 750 nm, and its place is only rough.", "The lowest plasmon is taken as the first energy at which ε₁ rises through zero with an ε₂ under 2, or under 5 if that zero is sharp. The strongest peak of energy loss can lie far higher. Over 8 eV ε₁ often grazes zero, so the plasmon can be many eV wide, and another zero could have counted. Its energy hasn't been tested against measurement."], "values": {"unscreened_plasma_energy_of_free_electrons_eV": 2.2, "least_unscreened_plasma_energy_over_polarisations_eV": 0.65, "polarisation_of_plasmon_and_onset": "across c", "lowest_plasmon_eV": 10.12, "interband_onset_eV": null, "reflectance_percent": {"450 nm": 49, "550 nm": 40, "633 nm": 44, "650 nm": 44}, "permittivity_at_633_nm": {"ε1": 7.9, "ε2": 15}, "dip_in_reflectance": {"wavelength_nm": 550, "reflectance_percent": 40}, "interband_ε2": {"0.5 eV": 15, "0.75 eV": 15, "1 eV": 6.1, "1.25 eV": 5.3, "1.5 eV": 7.6, "2 eV": 14, "3 eV": 13, "5 eV": 5.1}, "colour_CIELAB": {"L*": 71, "a*": 4, "b*": -7, "C*": 8}, "sunlight_absorbed_by_an_opaque_piece_percent": 58, "daylight_through_a_10_nm_film_percent": 31, "width_of_hyperbolic_range_eV": 0.06, "absorption_of_a_small_sphere_in_water_um2_per_um3": {"400 to 700 nm": 15, "700 to 1350 nm": 5.3}, "mean_interband_ε2_from_800_to_2500_nm": 9.6}, "structure": {"origin_choice": 2, "cell": {"a": 5.044, "c": 25.319}, "sites": [["Ba", "8e", 0, 0.25, 0.0674], ["Sn", "8e", 0, 0.25, 0.2153]], "relaxed_in": "r²SCAN", "starting_structure": "a calculated one from the Alexandria database"}, "ground_state": {"method": "r²SCAN", "program": "dft", "energy_above_hull_meV_per_atom": 36, "magnetic_order": "none"}, "notes_on_the_results": {"notes": ["The free electrons' plasma energy is 2.20 eV (2.7 across c and 0.6 along c). The plasmon is given for light polarised across c, where the crystal conducts best. That polarisation's ε₁ first rises through zero at 1.02 eV, but with an ε₂ of 7.1 that is too damped to count as a plasmon. The lowest zero that is sharp, or has little loss, is the plasmon at 10.12 eV.", "Up to 8 eV, the mean ε₂ of the transitions between bands has local peaks of 18 at 0.6 eV, 15 at 1.9 eV and 17 at 2.6 eV. For light polarised across c, the ε₂ of the transitions between bands is already over 1 at 0.3 eV, the lowest energy that is looked at, so no onset is given. A clear window, in which it stays under 1 just above the plasmon, is looked for only where the plasmon lies under 5 eV.", "At 633 nm, depending on the polarisation, it reflects 43% across c and 46% along c, a contrast of 3 points.", "Between 0.5 and 5 eV, a small sphere of it in water absorbs with its most prominent peak at 1.00 eV, where its cross-section for each volume is 9.0 μm² per μm³ and ε is −0.85 + 7.5i for the polarisation that absorbs most. By 5 eV that cross-section has risen further, to 96. The sphere's plasmon needs ε₁ near −3.5 and a small ε₂.", "From 0.3 eV, the lowest energy that is looked at, to 0.36 eV the crystal is hyperbolic: ε₁ is negative for one polarisation and positive for another, and in both larger in size than ε₂. The loss matters least at 0.30 eV, where ε is −51 + 36i across c and 16 + 6.8i along c. Its upper end is set by the negative ε₁, and just beyond it ε is −25 + 25i across c.", "The remaining notes are on the crystal's structure and ground state.", "The crystal lies 36 meV per atom above another structure of this formula, a measured one (COD 2311052) in space group Cmcm."]}, "run_times": {"this_property": ["r²SCAN single point with independent-particle optics (8 atoms, 243 k-points, 154 bands, k·p interpolation between the k-points): 95 s on 4 vCPUs (AMD EPYC)."]}}